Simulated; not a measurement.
{"formula": "AgAuS3", "space_group": "P2_1/c", "property": "electric field gradients and quadrupole couplings", "method": {"name": "r²SCAN", "program": "dft", "known_error": "These runs use's own PAW data, which differ from the ground state's."}, "notes": ["The gradients are for atoms at rest. Vzz is the tensor's principal value of largest size. A coupling is the size of eQVzz/h, for the isotope's tabulated quadrupole moment Q (Stone, IAEA, INDC(NDS)-0833, 2021). A site's number counts its element's sites in the structure's order.", "Spin–orbit coupling is left out, which can move the gradients at and beside Au. In our tests it moved some heavy elements' by next to nothing, and Bi's in Bi₂Se₃ by over half.", "The remaining notes are on the crystal's structure and ground state.", "r²SCAN puts Cu's and Ag's filled d levels too high, so such a compound's gap is typically 0.6 to 1.1 eV too narrow, and can close."], "caution": "Some of these results are doubtful; see the notes after them.", "structure": {"cell": {"a": 4.562, "b": 11.508, "c": 8.615, "beta": 93.28}, "sites": [["Ag", "4e", 0.2693, 0.1893, 0.4113], ["Au", "4e", 0.3365, 0.5883, 0.8085], ["S", "4e", 0.0098, 0.736, 0.8539], ["S", "4e", 0.2672, 0.6199, 0.4188], ["S", "4e", 0.339, 0.5635, 0.1915]], "relaxed_in": "r²SCAN", "starting_structure": "a calculated one from the Alexandria database"}, "values": {"sites": {"Ag": {"Vzz_1e21_V_per_m2": -11.7, "asymmetry": 1.0}, "Au": {"Vzz_1e21_V_per_m2": -49.2, "asymmetry": 0.17, "Vzz_axis": "towards a neighbouring S", "isotope": "197Au", "quadrupole_coupling_size_MHz": 650, "highest_NQR_line_MHz": 327}, "S1": {"Vzz_1e21_V_per_m2": 20.5, "asymmetry": 0.42, "isotope": "33S", "quadrupole_coupling_size_MHz": 34.4, "highest_NQR_line_MHz": 17.7}, "S2": {"Vzz_1e21_V_per_m2": -31.8, "asymmetry": 0.39, "isotope": "33S", "quadrupole_coupling_size_MHz": 53.3, "highest_NQR_line_MHz": 27.3}, "S3": {"Vzz_1e21_V_per_m2": 21.5, "asymmetry": 0.42, "isotope": "33S", "quadrupole_coupling_size_MHz": 36.0, "highest_NQR_line_MHz": 18.5}}}, "ground_state": {"method": "r²SCAN", "program": "dft", "energy_above_hull_meV_per_atom": 96, "magnetic_order": "none"}, "notes_on_the_results": {"notes": ["By Löwdin's projections in the DFT code, Au's d orbitals hold 9.65 electrons, and dxy + dx²−y² − (dxz + dyz)/2 − dz² is +0.25, with z along the axis of Vzz. These counts move charge from anions to cations, so they compare only between sites with like neighbours, and to about 0.03 electron. A positive imbalance makes Vzz more positive, but uneven p orbitals, which aren't counted, often outweigh it.", "The gradient at Au is less sure than the known error says. Those of linear gold(I) were 11 to 38% too small, and those of square-planar gold(III) up to 1.9 mm/s off, most of all where the measured one is near zero.", "Where the asymmetry is near 1, Vzz's sign and axis say little."]}, "run_times": {"this_property": ["r²SCAN single point with electric field gradients (20 atoms, 96 k-points): 65 s on 4 vCPUs (Intel Xeon).", "r²SCAN single point (20 atoms, 96 k-points): 20 s on 16 vCPUs (AMD EPYC).", "Together these used 9.7 vCPU-minutes."]}}